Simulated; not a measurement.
{"formula": "TlSbO2", "space_group": "C2/c", "property": "spin–orbit splittings at the band edges", "method": {"name": "r²SCAN with spin–orbit coupling", "program": "dft", "known_error": "In our tests on 11 semiconductors with no atom heavier than tellurium, r²SCAN's split-off energies were typically 5% under the measured ones (in Carrier and Wei, arXiv:cond-mat/0403409), while its gaps are usually too narrow, and its spin splittings have had only one test against measurement (Sakano et al., arXiv:1205.3005)."}, "notes": ["The bands, and so the gap, were made self-consistent with spin–orbit coupling, with no atom moved.", "The crystal has an inversion, which with time reversal keeps every level twofold, so no band's spins are split.", "Coordinates of k are in the reciprocal axes of the conventional cell.", "The remaining notes are on the crystal's structure and ground state.", "The gap in r²SCAN+rVV10 is typically 20 to 30% too narrow, by our tests."], "values": {"r²SCAN_gap_without_the_coupling_eV": 1.39, "r²SCAN_gap_with_the_coupling_eV": 1.33, "valence_top_at": "near k = (0.17, 0, −0.08)", "conduction_bottom_at": "zone-boundary point k = (0, 1, 0)", "valence_spin_splitting_meV": 0, "valence_spin_splitting_coefficient_α_eV_Å": 0, "conduction_spin_splitting_meV": 0, "conduction_spin_splitting_coefficient_α_eV_Å": 0}, "structure": {"cell": {"a": 7.326, "b": 10.269, "c": 5.414, "beta": 128.6}, "sites": [["Tl", "4e", 0, 0.1462, 0.25], ["Sb", "4e", 0, 0.5888, 0.25], ["O", "8f", 0.2154, 0.4796, 0.2247]], "relaxed_in": "r²SCAN+rVV10", "starting_structure": "a calculated one from the Open Quantum Materials Database"}, "ground_state": {"method": "r²SCAN+rVV10", "program": "dft", "energy_above_hull_meV_per_atom": 10, "magnetic_order": "none"}, "notes_on_the_results": {"notes": ["Without the coupling, neither edge is a threefold level that lies clear of the other bands, so no split-off energy is given.", "The remaining notes are on the crystal's structure and ground state.", "The crystal lies 10 meV per atom above another structure of this formula, one from our own calculations in space group Pbcm."]}, "run_times": {"this_property": ["r²SCAN single point, 2 runs (8 atoms): 8 s (60 k-points) and 28 s (245 k-points) on 4 vCPUs (Intel Xeon).", "r²SCAN single point with band energies, 3 runs (8 atoms, 60 k-points): from 10 s (bands at 27 k-points) to 17 s (bands at 120 k-points) on 4 vCPUs (Intel Xeon), summing to 37 s.", "r²SCAN+SOC single point with band energies (8 atoms, 60 k-points, with a search for the band edges over many further k-points): 5 s on 16 vCPUs (AMD EPYC).", "Together these used 6.2 vCPU-minutes."]}}